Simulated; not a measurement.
{"formula": "Hf4CuInN2", "space_group": "P-6m2", "property": "orbital make-up of the electronic states", "method": {"name": "r²SCAN, with Löwdin's projections of the states", "program": "our DFT code", "known_error": "In our tests on 61 crystals, our DFT code and VASP agreed within 0.05 eV on a centre and 1 point on a share nine times in ten, but another choice of orbitals often changes a share by 10 to 60% of itself, and typically moves a centre by 0.1 eV, or by 0.3 for an early metal's d and 0.7 for a metal's p."}, "notes": ["Our DFT code projects the states on free atoms' orbitals, made orthogonal by Löwdin's method, and our own script averages over energy, so counts and shares are approximate.", "A shell's centre is the mean energy of the middle 80% of its filled states, over all its element's atoms, and its marks are the means around their 10% and 90% points. Its count includes its share of the bonds, so a formally empty shell has one too.", "What a shell has below the lowest energy that is counted, as in the 2s bands of N, O and F, is left out, so its count can be short.", "Energies are from the Fermi level, and states are counted down to −12 eV, or −17 for In 5s. A shell may have gaps between its marks, so its centre is a mean and needn't be a level. Weight in a distant band can pull a mark far out, and the centre too.", "Densities of states are of both spins, and are converged to about 5%, except beside narrow peaks and in dips. Those at the Fermi level are averaged over about 0.1 eV, so beside a steep edge they take in its tail.", "The rest of the states lies in shells that aren't named, such as most elements' outer s, or in no orbital, as between the atoms. Most metals' empty p shells aren't projected on, so their neighbours' counts and shares take in part of that weight.", "These states are calculated without spin–orbit coupling, which would split Hf 5d and In 5p."], "values": {"filled_shells": {"Hf 5d": {"electrons_per_atom": 2.8, "centre_eV": -2.79, "lower_mark_eV": -6.4, "upper_mark_eV": -0.3}, "Cu 3d": {"electrons_per_atom": 9.6, "centre_eV": -3.07, "lower_mark_eV": -3.5, "upper_mark_eV": -2.3}, "In 5s": {"electrons_per_atom": 1.1, "centre_eV": -5.81, "lower_mark_eV": -8.8, "upper_mark_eV": -2.5}, "In 5p": {"electrons_per_atom": 2.2, "centre_eV": -3.02, "lower_mark_eV": -7.1, "upper_mark_eV": -1.1}, "N 2p": {"electrons_per_atom": 4.0, "centre_eV": -5.67, "lower_mark_eV": -7.0, "upper_mark_eV": -4.1}}, "states_at_the_fermi_level_per_eV_per_atom": 0.4, "mean_states_per_eV_per_atom_in_ranges_from_the_fermi_level": {"−1.5 to 0 eV": 0.51, "−0.3 to 0 eV": 0.64, "0 to 0.3 eV": 0.31, "0 to 1.5 eV": 0.36}, "shares_at_the_fermi_level_percent": {"Hf 5d": 71, "N 2p": 5, "Cu 3d": 4, "In 5p": 4, "In 5s": 1, "the rest": 16}, "states_at_the_fermi_level_per_eV_per_atom_of_its_element": {"Hf 5d": 0.57, "Cu 3d": 0.12, "In 5s": 0.016, "In 5p": 0.11, "N 2p": 0.084}}, "structure": {"cell": {"a": 3.223, "c": 14.071}, "sites": [["Hf", "2g", 0, 0, 0.3258], ["Hf", "2h", "1/3", "2/3", 0.147], ["Cu", "1a", 0, 0, 0], ["In", "1d", "1/3", "2/3", 0.5], ["N", "2i", "2/3", "1/3", 0.2361]], "relaxed_in": "r²SCAN", "starting_structure": "a calculated one from the Open Quantum Materials Database"}, "ground_state": {"method": "r²SCAN", "program": "our DFT code", "energy_above_hull_meV_per_atom": 89, "magnetic_order": "none"}, "notes_on_the_results": {"notes": ["Within 1.5 eV of the Fermi level the density of states, per eV and atom and averaged over about 0.1 eV, is highest (0.79) at the lower end of that range. Within 1.5 eV of the Fermi level it is lowest (0.19) at +0.55 eV."]}, "run_times": {"this_property": ["Our DFT code, r²SCAN single point with density of states (8 atoms, 507 k-points, 2,645-point k-mesh for the density of states): 2.0 min on 4 vCPUs (Intel Xeon)."]}}